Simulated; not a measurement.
{"formula": "LaAu2Al2", "space_group": "I4/mmm", "property": "Mössbauer parameters", "of": {"nucleus": "197Au"}, "method": {"name": "r²SCAN", "program": "dft", "known_error": "Those of linear gold(I) were 11 to 38% too small, and those of square-planar gold(III) up to 1.9 mm/s off, most of all where the measured one is near zero."}, "notes": ["Spin–orbit coupling is left out, which can move the gradients at and beside Au. In our tests it moved some heavy elements' by next to nothing, and Bi's in Bi₂Se₃ by over half.", "The line was fitted to shifts from −1.47 to +2.45 mm/s, so one outside that range may be further off."], "structure": {"cell": {"a": 4.333, "c": 11.195}, "sites": [["La", "2a", 0, 0, 0], ["Au", "4e", 0, 0, 0.3753], ["Al", "4d", 0, 0.5, 0.25]], "relaxed_in": "r²SCAN", "starting_structure": "a calculated one from the Open Quantum Materials Database"}, "values": {"sites": {"Au": {"isomer_shift_mm_per_s": null, "quadrupole_splitting_mm_per_s": 0.44, "Vzz_1e21_V_per_m2": 4.14, "asymmetry": 0, "Vzz_axis": "along c (towards a neighbouring Au)"}}}, "ground_state": {"method": "r²SCAN", "program": "dft", "energy_above_hull_meV_per_atom": 0, "magnetic_order": "none"}, "notes_on_the_results": {"notes": ["The parameters are for atoms at rest. Velocities are for the γ ray of 77.3 keV. The splitting has the sign of eQVzz, for the ground level's tabulated quadrupole moment Q of +547 mb (Stone, IAEA, INDC(NDS)-0833, 2021).", "At Au the isomer shift comes out as +5.30 mm/s.", "By Löwdin's projections in the DFT code, Au's d orbitals hold 9.55 electrons, and dxy + dx²−y² − (dxz + dyz)/2 − dz² is −0.03, with z along the axis of Vzz. These counts move charge from anions to cations, so they compare only between sites with like neighbours, and to about 0.03 electron. A positive imbalance makes Vzz more positive, but uneven p orbitals, which aren't counted, often outweigh it.", "The isomer shift is against a source in Pt, from the density at the nucleus by a straight line that is fitted to the measured shifts of 12 sites. It misses those by nearly a fifth of their range, so the shift isn't given as a value."]}, "run_times": {"this_property": ["r²SCAN single point with electric field gradients (5 atoms, 4,000 k-points): 2.0 min on 4 vCPUs (Intel Xeon).", "r²SCAN single point with electric field gradients on a coarser k-mesh as a check (5 atoms, 1,944 k-points): 36 s on 4 vCPUs (Intel Xeon).", "r²SCAN single point (5 atoms, 864 k-points): 10 s on 4 vCPUs (AMD EPYC).", "Together these used 11 vCPU-minutes."]}}